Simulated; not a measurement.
{"formula": "Cs2NiF6", "space_group": "Fm-3m", "property": "Seebeck coefficient against doping and temperature", "of": {"carriers": "electrons"}, "method": {"name": "Boltzmann equation at a constant relaxation time, on HSE06's bands with spin–orbit coupling, as our own script fitted them to its levels and r²SCAN's", "program": "The DFT code and BoltzTraP2 26.3.1", "known_error": "In our only tests with gaps over 1 eV in r²SCAN, on three oxides and TiCoSb, whose gaps reach 2.2 eV, it fell short of all 14 measured coefficients, typically by a third."}, "notes": ["BoltzTraP2 interpolated the bands from 20 k-points that symmetry leaves distinct, and misses further points near the edges by about 4 meV.", "Each mass is that of one parabolic band with as many electrons and the same conductivity or Seebeck coefficient.", "While one sign of carrier conducts, the coefficient depends on how the relaxation time changes with energy, and not on its length. The second set of values has scattering in proportion to the density of states, which in doped crystals missed measurements by more, nearly always falling short, and sometimes had the wrong sign.", "Doping only moves the Fermi level in the static crystal's bands, which is crude at 10²¹ per cm³. Phonon drag and polarons are left out, and whether the crystal can be so doped or so heated isn't calculated.", "The remaining notes are on the crystal's structure and ground state.", "In a compound of low-spin Fe, Co or Ni without moments, the gap in r²SCAN+U can be too wide as well as too narrow."], "caution": "Some of these results are doubtful; see the notes after them.", "structure": {"cell": {"a": 8.896}, "sites": [["Cs", "8c", 0.25, 0.25, 0.25], ["Ni", "4a", 0, 0, 0], ["F", "24e", 0.2003, 0, 0]], "relaxed_in": "r²SCAN+U (U = 2.4 eV on Ni)", "starting_structure": "a calculated one from the Materials Project"}, "values": {"net_doping_per_cm3": [1e+18, 1e+19, 1e+20, 1e+21], "seebeck_coefficient_microvolt_per_K": {"300 K": [-766, -567, -369, -174], "600 K": [-814, -616, -417, -217], "900 K": [-832, -634, -435, -234]}, "seebeck_coefficient_with_scattering_by_density_of_states_microvolt_per_K": {"300 K": [-714, -516, -319, -134], "600 K": [-785, -587, -388, -190], "900 K": [-812, -614, -415, -214]}, "conductivity_over_relaxation_time_1e18_per_ohm_m_s": {"300 K": [0.0037, 0.037, 0.36, 3.3], "600 K": [0.002, 0.02, 0.2, 1.8], "900 K": [0.0013, 0.013, 0.13, 1.2]}, "fermi_level_above_the_conduction_band_bottom_eV": {"300 K": [-0.18, -0.12, -0.06, 0.01], "600 K": [-0.41, -0.29, -0.17, -0.05], "900 K": [-0.66, -0.48, -0.3, -0.12]}, "conductivity_mass_in_electron_masses": {"300 K": [7.6, 7.6, 7.7, 8.6], "600 K": [14, 14, 14, 15], "900 K": [22, 22, 22, 24]}, "seebeck_mass_in_electron_masses": {"300 K": [8.2, 8.2, 8.2, 7.7], "600 K": [6.0, 6.0, 5.9, 5.5], "900 K": [4.6, 4.6, 4.6, 4.3]}, "highest_power_factor_over_relaxation_time_1e10_W_per_m_K2_s": {"300 K": 10, "600 K": 8.6, "900 K": 6.5}, "doping_at_that_power_factor_per_cm3": {"300 K": 9e+20, "600 K": 1e+21, "900 K": 1e+21}, "seebeck_coefficient_at_that_power_factor_microvolt_per_K": {"300 K": -184, "600 K": -217, "900 K": -234}, "gap_of_these_bands_eV": 4.53}, "ground_state": {"method": "r²SCAN+U", "program": "dft", "energy_above_hull_meV_per_atom": 0, "magnetic_order": "none"}, "notes_on_the_results": {"notes": ["The electrons are so heavy that they may hop rather than move in bands, which the calculation assumes.", "The bands are r²SCAN's, corrected by a fit to HSE06's own levels at 20 k-points. Near the edges the fit misses a point that is left out of it by about 15 meV, on average.", "The bands have a gap of 4.53 eV, against a gap of 2.50 eV in r²SCAN with spin–orbit coupling.", "Within 0.3 eV of their bottom, the conduction bands have minima at X (3 valleys). Near the valence band's top the fit misses one of HSE06's own levels by 52 meV. Valleys with a barrier of under 15 meV between them count as one.", "The highest power factor is sought among the dopings of 10¹⁷ to 10²¹ per cm³ that give the coefficient the carriers' own sign, and leave the Fermi level within 0.5 eV of the gap. At 600 and 900 K it is still rising at one of those limits."]}, "run_times": {"this_property": ["r²SCAN single point, 2 runs (9 atoms): 7 s (4×4×4 k-mesh) and 8 s (6×6×6 k-mesh) on 4 vCPUs (AMD EPYC).", "r²SCAN single point with band energies, 3 runs (9 atoms, 4×4×4 k-mesh): from 6 s (bands at 32 k-points) to 9 s (bands at 12 k-points) on 4 vCPUs (AMD EPYC), summing to 22 s.", "r²SCAN+SOC single point with band energies, 4 runs (9 atoms, 4×4×4 k-mesh): from 10 s (bands at 2 k-points) to 15 s (bands at 16 k-points) on 4 vCPUs (AMD EPYC), summing to 47 s.", "r²SCAN+SOC single point with band energies (9 atoms, 4×4×4 k-mesh, bands at 40 k-points): 10 s on 16 vCPUs (AMD EPYC).", "Gaussian-process model of a hybrid's correction to the bands, 4 runs: 1 s each on 4 vCPUs (AMD EPYC), summing to 4 s.", "HSE06+SOC single point with band energies, 2 runs (9 atoms, 3×3×3 k-mesh, light settings): 29 s (bands at 4 k-points) and 53 s (bands at 12 k-points) on 16 vCPUs (AMD EPYC).", "BoltzTraP2, band interpolation and Boltzmann transport (9 atoms, 14 bands, 20 irreducible k-points): 7 s on 4 vCPUs (AMD EPYC).", "BoltzTraP2, band interpolation and search for valleys (9 atoms, 14 bands, 20 irreducible k-points): 3 s on 4 vCPUs (AMD EPYC).", "Together these used 31 vCPU-minutes."]}}